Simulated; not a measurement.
{"formula": "BaPt2Sb2", "space_group": "P2_1/m", "property": "plasma frequency and Fermi velocity", "method": {"name": "r²SCAN", "program": "The DFT code and BoltzTraP2 26.3.1", "known_error": "In our tests on 28 metals, its plasma frequencies missed the measured ones by 13% in the median and were mostly too high, most of all in the magnets Fe and FeSn, at 1.7 and 2.6 times the measured."}, "notes": ["BoltzTraP2 interpolated the bands from 13709 irreducible k-points. The sums over the Fermi surface are at 300 K, without spin–orbit coupling. The plasma frequency is Drude's, unscreened. All electrons are taken to have one mean free path λ, which isn't calculated. Correlations that make electrons heavier are left out."], "values": {"plasma_frequency_eV": 4.03, "rms_fermi_velocity_1e5_m_per_s": 5.44, "resistivity_times_mean_free_path_1e-16_ohm_m2": 17.8, "lowest_plasma_frequency_eV": 2.44, "highest_plasma_frequency_eV": 4.73, "resistivity_times_mean_free_path_along_best_axis_1e-16_ohm_m2": 13.2, "resistivity_times_mean_free_path_along_worst_axis_1e-16_ohm_m2": 52.9}, "structure": {"cell": {"a": 4.845, "b": 4.772, "c": 10.535, "beta": 91.45}, "sites": [["Ba", "2e", 0.2439, 0.25, 0.246], ["Pt", "2e", 0.2542, 0.25, 0.6191], ["Pt", "2e", 0.8054, 0.25, 0.0026], ["Sb", "2e", 0.2877, 0.25, 0.8801], ["Sb", "2e", 0.7495, 0.25, 0.5006]], "relaxed_in": "r²SCAN", "starting_structure": "a calculated one from the Open Quantum Materials Database"}, "ground_state": {"method": "r²SCAN", "program": "dft", "energy_above_hull_meV_per_atom": 0, "magnetic_order": "none"}, "notes_on_the_results": {"notes": ["The plasma frequency is 4.73 eV along b, 4.52 normal to the bc plane and 2.44 along c, with a root mean square of 4.03. On their own k-mesh, these sums have 0.51 states per eV and atom at the Fermi level.", "The resistivity times λ is 13.2 × 10⁻¹⁶ Ω m² along b, 13.6 normal to the bc plane and 52.9 along c, with a harmonic mean of 17.8."]}, "run_times": {"this_property": ["r²SCAN single point with band energies, 25 runs (10 atoms, 196 k-points): from 14 s (bands at 246 k-points) to 75 s (bands at 1,246 k-points) on 16 vCPUs, summing to 15 min.", "BoltzTraP2, band interpolation and Boltzmann transport, 4 runs (10 atoms, 5 bands): from 4 s (88 irreducible k-points) to 18 s (1,720 irreducible k-points) on 4 vCPUs (AMD EPYC), summing to 36 s.", "BoltzTraP2, band interpolation and Boltzmann transport, 2 runs (10 atoms, 5 bands): 60 s (4,816 irreducible k-points) and 8.9 min (13,709 irreducible k-points) on 32 vCPUs.", "Together these used 9.3 vCPU-hours."]}}